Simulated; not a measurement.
{"material": "amorphous SiO₂/largely crystalline HfO₂ with an oxide layer of 50% Ca and 50% Mg", "family": "dipole layers between amorphous silica and largely crystalline hafnia", "design": {"dopant": "Mg", "codopant": "Ca", "share": 50}, "added_cations_1e14_per_cm2": {"Ca": 3.63, "Mg": 3.63}, "method": "Learned potentials made this structure. NEP89 quenched the two films, and PET-MAD relaxed them, and then, with every mass set to 25 u, melted the middle of the stack at 5000 K, held it at 3200 K for 4.5 ps, cooled it to 1400 K in 9 ps and then to 100 K, and relaxed it. r²SCAN at 500 eV (PAW, Γ point, dipole correction) then relaxed it for up to 12 steps, towards 0.12 eV/Å. Atoms tagged 0 stayed where the potentials put them, and those tagged 2 moved as one body. The undoped stacks' and crystalline oxides' values were calculated beforehand in the DFT code, with the same PAW files. A threshold shift is the vacuum step of a blank, which is the same stack with a layer of HfO₂, less this stack's.", "check_against_measurements": "This method missed its check: for six elements, differences between mean shifts were 0.32 V off, where 0.25 was allowed and predicting no change gives 0.44. That supports a large change's direction, and not its size. The other quantities are unchecked. No measured shift was compared for Ca.", "limits": "There is no silicon channel, gate metal or fixed charge, and the layer was put at the interface by hand. The potentials have no explicit long-range electrostatics. PET-MAD's energies favour large dipoles more than r²SCAN's do, so it probably exaggerates differences between layers. The slab's free faces can set its gap. The melt's height is fixed by an assumed volume for each oxide, which the added thickness mostly repeats.", "note": "This is one small glass. Its step scatters from glass to glass by 0.6 to 1.2 V, depending on the layer, so only the mean of many is a prediction. A state's shares are as the DFT code divides it among the atoms, and another division would give other shares.", "zero_of_the_shifts": "The blank only adds HfO₂ to HfO₂, which should shift nothing, yet its vacuum step lies 0.26 ± 0.05 V from that of the stack with no layer, for an unknown cause. So the zero of these shifts is unsure by about that much, and those from the blank were mostly more negative than the measured ones.", "threshold_shift_of_all_cells_V": {"mean": -0.598, "standard_error": 0.076, "cells": 128, "mean_from_the_stack_with_no_layer": -0.333}, "r2SCAN": {"vacuum_step_hafnia_less_silica_eV": -2.621, "slab_gap_eV": 2.974, "highest_filled_state_shares": {"O": 0.95, "Si": 0.04, "Hf": 0.0, "Mg": 0.01, "Ca": 0.0}, "lowest_empty_state_shares": {"O": 0.4, "Si": 0.0, "Hf": 0.6, "Mg": 0.0, "Ca": 0.0}, "threshold_shift_V": 1.077, "largest_force_left_eV_per_angstrom": 0.064, "dopants": {"Ca": {"effective_coordination_number": 5.44, "oxygen_bond_angstrom": 2.429, "share_of_its_oxygens_on_Si": 0.67, "share_of_its_oxygens_on_Hf": 0.62}, "Mg": {"effective_coordination_number": 4.31, "oxygen_bond_angstrom": 2.018, "share_of_its_oxygens_on_Si": 0.33, "share_of_its_oxygens_on_Hf": 0.72}}, "Si_O_Si_bridges": 41, "oxygens_on_one_Si": 14, "O_O_bonds": 0}, "structure_from_the_learned_potentials": {"cell_angstrom": [10.5, 10.5, 28.0], "elements": "O Si Si Si O O O Si O O O O O O O Si O O Si Si O O Si O O Si O O Si O Si O Si O Si O O O Si O O O O O Si Si O O O Si O O O O Si O O Si O O O O O Si O Si O Si Si Si O O O O O Hf O Hf O O Hf Hf Hf Hf Hf O O O Hf O O O O Hf O Hf O O O O O O O O O O O O O Hf O Hf Hf O Hf Hf O O O O Hf Hf O O O Hf O O Hf O Hf Hf Hf O O O Hf O O O O Hf O O O O Mg Mg O O Mg O O Ca Mg Ca O O Ca Ca", "tags": "1110101001101010110001001000111010000111111011110110101010000101001110101111211111112121212222212212122212221221222111112111222111222211221221211111111111111111", "positions_angstrom": [[0.58, 3.354, 14.622], [7.112, 8.236, 10.049], [1.904, 8.145, 11.828], [6.634, 8.382, 7.276], [3.657, 5.224, 15.655], [3.826, 2.789, 8.591], [7.518, 10.485, 13.299], [9.465, 2.589, 8.044], [0.504, 2.255, 7.58], [4.801, 5.641, 13.204], [0.762, 7.874, 10.676], [0.215, 10.23, 7.538], [6.079, 7.005, 9.972], [9.564, 5.928, 5.857], [3.632, 1.674, 11.028], [0.152, 10.073, 5.902], [2.715, 4.239, 12.608], [5.513, 3.512, 14.678], [8.408, 1.641, 5.607], [4.251, 2.934, 7.052], [5.741, 6.997, 7.278], [6.718, 9.019, 11.38], [5.97, 5.375, 7.199], [7.142, 5.053, 6.135], [7.107, 5.155, 11.387], [5.689, 0.572, 5.869], [8.088, 7.968, 6.733], [10.138, 7.206, 8.167], [9.669, 1.8, 11.259], [1.998, 3.745, 10.275], [6.098, 5.401, 10.175], [8.391, 1.663, 7.242], [2.829, 2.386, 9.822], [6.766, 9.087, 8.718], [2.854, 0.858, 5.915], [1.548, 0.157, 5.243], [4.211, 0.313, 5.199], [1.648, 1.227, 9.642], [10.052, 7.084, 9.807], [4.982, 0.106, 12.469], [4.567, 5.007, 10.682], [9.014, 8.271, 13.037], [0.671, 2.27, 11.855], [4.683, 4.481, 6.752], [10.321, 4.664, 14.111], [3.719, 5.454, 11.989], [5.999, 6.002, 15.475], [9.457, 2.189, 9.647], [3.076, 2.492, 5.99], [6.194, 9.634, 12.754], [9.907, 5.567, 10.177], [6.43, 4.784, 8.635], [8.671, 7.909, 10.156], [9.149, 4.119, 7.648], [4.946, 5.046, 14.711], [2.651, 0.53, 7.525], [2.905, 6.823, 11.769], [9.586, 7.378, 6.634], [9.504, 0.503, 5.209], [8.792, 3.213, 5.208], [6.974, 1.133, 5.018], [2.783, 0.919, 13.45], [6.045, 9.573, 6.364], [3.44, 0.43, 12.077], [5.433, 1.809, 6.906], [8.686, 4.574, 6.154], [9.575, 0.19, 11.611], [9.03, 9.91, 12.934], [1.34, 3.756, 11.776], [1.196, 0.878, 8.159], [8.632, 2.683, 12.048], [10.424, 8.464, 5.736], [8.482, 2.582, 19.311], [1.495, 3.086, 19.276], [10.304, 5.839, 17.813], [8.352, 6.406, 17.348], [10.23, 1.282, 21.166], [3.383, 3.999, 18.866], [4.894, 7.743, 19.339], [5.231, 4.988, 18.374], [4.784, 1.294, 17.567], [9.996, 4.109, 18.871], [10.211, 9.024, 18.597], [6.717, 8.896, 18.854], [6.73, 5.061, 22.555], [1.514, 1.06, 15.802], [4.981, 9.013, 22.919], [7.937, 10.038, 17.76], [4.981, 7.645, 21.449], [8.242, 5.185, 19.188], [3.225, 3.81, 20.969], [6.729, 6.529, 21.16], [10.233, 3.81, 20.972], [10.229, 5.059, 22.558], [3.227, 1.281, 21.164], [7.443, 3.311, 15.367], [4.976, 3.764, 22.92], [1.482, 9.01, 22.921], [8.668, 4.554, 14.254], [10.228, 6.529, 21.164], [4.979, 2.634, 19.36], [1.481, 3.763, 22.932], [1.478, 0.952, 22.981], [8.479, 0.956, 22.98], [5.206, 10.225, 18.772], [8.476, 6.208, 22.978], [6.736, 3.808, 20.972], [4.98, 0.954, 22.973], [2.831, 5.713, 18.137], [4.98, 2.395, 21.448], [6.737, 9.058, 20.966], [1.368, 1.648, 17.642], [1.479, 7.644, 21.446], [1.478, 6.206, 22.979], [8.48, 7.646, 21.447], [10.302, 8.031, 14.701], [6.547, 2.339, 17.273], [0.303, 6.073, 14.737], [10.224, 2.851, 17.364], [1.475, 8.133, 19.196], [10.229, 10.306, 22.552], [3.376, 9.03, 18.836], [10.435, 0.422, 18.396], [0.174, 4.72, 12.458], [3.231, 6.53, 21.164], [6.732, 10.31, 22.551], [10.232, 9.059, 20.965], [0.336, 8.426, 16.734], [6.807, 3.768, 18.796], [8.586, 7.875, 19.172], [1.479, 2.397, 21.455], [8.481, 2.399, 21.453], [3.228, 10.306, 22.551], [8.484, 3.764, 22.93], [7.767, 4.519, 16.917], [9.932, 10.179, 14.276], [3.228, 5.059, 22.556], [6.733, 1.281, 21.161], [6.525, 7.47, 17.463], [4.981, 6.206, 22.982], [8.483, 9.013, 22.922], [4.644, 6.457, 17.126], [3.229, 9.058, 20.964], [4.918, 0.3, 15.923], [8.552, 7.442, 15.623], [8.46, 1.668, 15.58], [10.339, 1.532, 14.846], [8.677, 1.398, 17.649], [5.951, 8.572, 13.925], [3.355, 8.075, 17.016], [8.869, 4.482, 11.331], [3.262, 2.737, 17.254], [2.754, 9.532, 11.514], [7.081, 9.845, 15.562], [1.468, 6.862, 17.411], [2.998, 9.864, 15.067], [1.426, 8.312, 13.4], [2.832, 0.328, 18.219], [2.813, 2.798, 14.738], [7.234, 6.719, 13.535]]}, "structure_after_r2SCAN": {"cell_angstrom": [10.5, 10.5, 28.0], "elements": "O Si Si Si O O O Si O O O O O O O Si O O Si Si O O Si O O Si O O Si O Si O Si O Si O O O Si O O O O O Si Si O O O Si O O O O Si O O Si O O O O O Si O Si O Si Si Si O O O O O Hf O Hf O O Hf Hf Hf Hf Hf O O O Hf O O O O Hf O Hf O O O O O O O O O O O O O Hf O Hf Hf O Hf Hf O O O O Hf Hf O O O Hf O O Hf O Hf Hf Hf O O O Hf O O O O Hf O O O O Mg Mg O O Mg O O Ca Mg Ca O O Ca Ca", "tags": "1110101001101010110001001000111010000111111011110110101010000101001110101111211111112121212222212212122212221221222111112111222111222211221221211111111111111111", "positions_angstrom": [[0.686, 3.458, 14.54], [7.08, 8.198, 10.027], [1.912, 8.177, 11.706], [6.634, 8.382, 7.276], [3.725, 5.335, 15.543], [3.826, 2.789, 8.591], [7.536, 10.548, 13.185], [9.465, 2.589, 8.044], [0.504, 2.255, 7.58], [4.793, 5.756, 13.091], [0.716, 7.894, 10.629], [0.215, 10.23, 7.538], [6.001, 7.005, 9.969], [9.564, 5.928, 5.857], [3.643, 1.716, 10.978], [0.152, 10.073, 5.902], [2.723, 4.287, 12.527], [5.563, 3.611, 14.524], [8.408, 1.641, 5.607], [4.251, 2.934, 7.052], [5.741, 6.997, 7.278], [6.729, 8.958, 11.385], [5.97, 5.375, 7.199], [7.142, 5.053, 6.135], [7.095, 5.177, 11.363], [5.689, 0.572, 5.869], [8.088, 7.968, 6.733], [10.138, 7.206, 8.167], [9.663, 1.851, 11.241], [1.97, 3.77, 10.208], [6.076, 5.4, 10.15], [8.391, 1.663, 7.242], [2.808, 2.41, 9.789], [6.766, 9.087, 8.718], [2.854, 0.858, 5.915], [1.548, 0.157, 5.243], [4.211, 0.313, 5.199], [1.629, 1.24, 9.645], [10.034, 7.049, 9.784], [4.972, 0.108, 12.371], [4.551, 4.974, 10.617], [9.057, 8.334, 12.928], [0.658, 2.339, 11.839], [4.683, 4.481, 6.752], [10.408, 4.765, 14.046], [3.711, 5.494, 11.894], [6.072, 6.096, 15.317], [9.427, 2.266, 9.657], [3.076, 2.492, 5.99], [6.2, 9.681, 12.702], [9.936, 5.526, 10.146], [6.43, 4.784, 8.635], [8.617, 7.805, 10.143], [9.149, 4.119, 7.648], [4.997, 5.143, 14.579], [2.651, 0.53, 7.525], [2.892, 6.848, 11.623], [9.586, 7.378, 6.634], [9.504, 0.503, 5.209], [8.792, 3.213, 5.208], [6.974, 1.133, 5.018], [2.756, 0.914, 13.33], [6.045, 9.573, 6.364], [3.432, 0.436, 11.966], [5.433, 1.809, 6.906], [8.686, 4.574, 6.154], [9.593, 0.23, 11.507], [9.047, 9.965, 12.828], [1.33, 3.823, 11.706], [1.196, 0.878, 8.159], [8.639, 2.697, 12.094], [10.424, 8.464, 5.736], [8.578, 2.686, 19.13], [1.595, 3.207, 19.104], [10.388, 5.945, 17.636], [8.426, 6.476, 17.174], [10.331, 1.422, 20.978], [3.48, 4.12, 18.669], [4.989, 7.864, 19.158], [5.33, 5.094, 18.194], [4.858, 1.413, 17.368], [10.097, 4.218, 18.683], [10.282, 9.144, 18.409], [6.83, 8.993, 18.677], [6.831, 5.2, 22.366], [1.574, 1.125, 15.656], [5.082, 9.152, 22.731], [8.133, 10.108, 17.627], [5.082, 7.784, 21.26], [8.328, 5.28, 19.004], [3.326, 3.95, 20.78], [6.83, 6.668, 20.972], [10.334, 3.95, 20.783], [10.33, 5.199, 22.369], [3.329, 1.421, 20.975], [7.512, 3.376, 15.185], [5.078, 3.903, 22.731], [1.583, 9.149, 22.732], [8.754, 4.665, 14.166], [10.33, 6.669, 20.976], [5.07, 2.745, 19.172], [1.583, 3.902, 22.743], [1.58, 1.092, 22.793], [8.58, 1.096, 22.792], [5.333, 10.313, 18.513], [8.577, 6.347, 22.79], [6.838, 3.948, 20.783], [5.082, 1.094, 22.785], [2.931, 5.855, 17.999], [5.081, 2.534, 21.259], [6.838, 9.198, 20.777], [1.468, 1.761, 17.467], [1.58, 7.784, 21.257], [1.58, 6.346, 22.79], [8.581, 7.786, 21.258], [10.371, 8.122, 14.577], [6.642, 2.419, 17.087], [0.397, 6.17, 14.675], [10.319, 2.954, 17.198], [1.569, 8.257, 19.017], [10.331, 10.446, 22.363], [3.464, 9.148, 18.643], [10.571, 0.53, 18.257], [0.206, 4.812, 12.396], [3.332, 6.67, 20.976], [6.833, 10.449, 22.362], [10.333, 9.198, 20.776], [0.442, 8.55, 16.565], [6.899, 3.862, 18.598], [8.679, 7.962, 19.018], [1.58, 2.537, 21.267], [8.583, 2.538, 21.264], [3.33, 10.445, 22.362], [8.586, 3.904, 22.741], [7.837, 4.595, 16.742], [9.949, 10.254, 14.165], [3.33, 5.198, 22.367], [6.834, 1.42, 20.972], [6.624, 7.585, 17.285], [5.082, 6.346, 22.793], [8.584, 9.152, 22.733], [4.741, 6.582, 16.97], [3.33, 9.197, 20.775], [4.977, 0.46, 15.715], [8.62, 7.548, 15.483], [8.558, 1.762, 15.422], [10.436, 1.622, 14.637], [8.809, 1.503, 17.478], [5.984, 8.664, 13.917], [3.46, 8.21, 16.827], [8.845, 4.485, 11.298], [3.343, 2.863, 17.056], [2.764, 9.551, 11.36], [7.186, 9.952, 15.447], [1.552, 6.953, 17.212], [3.061, 9.897, 14.948], [1.48, 8.371, 13.284], [2.953, 0.46, 18.064], [2.916, 2.828, 14.566], [7.271, 6.821, 13.385]]}, "run_times": ["melt and quench of 2 cells with the learned potential PET-MAD, 64 runs (160 atoms): 2,110 to 10,808 s each on 4 vCPUs (AMD EPYC, Intel Xeon).", "r²SCAN relaxation, 128 runs (160 atoms): 82 to 822 s each on 16 vCPUs (AMD EPYC, Intel Xeon).", "HSE06 single point, 4 runs (160 atoms): 378 to 899 s each on 16 vCPUs (AMD EPYC, Intel Xeon)."]}